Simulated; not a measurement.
{"formula": "CsNaB2Br8", "space_group": "P-3", "property": "effective masses", "method": {"name": "r²SCAN+rVV10 without spin–orbit coupling or phonons, as the bare bands' conductivity masses, averaged over each edge's carriers at 300 K", "program": "The DFT code and BoltzTraP2 26.3.1", "known_error": "We have no test on bands as narrow as its holes', whose masses depend strongly on the functional, and whose real carriers often hop as small polarons, while in our tests the electrons' masses of 12 semiconductors were 8% off HSE06's."}, "notes": ["A carrier's mass is the harmonic mean over directions.", "The distance to the next band is the least at one k-point, among the states within 0.1 eV of the edge.", "Spin–orbit coupling splits a degenerate valence top, and can make the holes' density-of-states mass lighter.", "Coordinates of k are in the reciprocal axes of the conventional cell.", "The remaining notes are on the crystal's structure and ground state.", "The gap of a halide in r²SCAN+rVV10 is typically 25 to 35% too narrow, by our tests."], "caution": "Some of these results are doubtful; see the notes after them.", "structure": {"cell": {"a": 6.465, "c": 9.554}, "sites": [["Cs", "1a", 0, 0, 0], ["Na", "1b", 0, 0, 0.5], ["B", "2d", "1/3", "2/3", 0.2449], ["Br", "2d", "1/3", "2/3", 0.0338], ["Br", "6g", 0.0249, 0.3814, 0.3134]], "relaxed_in": "r²SCAN+rVV10", "starting_structure": "a calculated one from the Alexandria database"}, "values": {"electron_mass_mₑ": 1.2, "electron_masses_by_direction_mₑ": {"in the ab plane": 1.2, "along c": 1.4}, "electron_density_of_states_mass_mₑ": 3.0, "effective_density_of_conduction_states_at_300_K_per_cm3": 1.3e+20, "conduction_bottom_at": "near k = (0.64, −0.28, 0.39)", "distance_to_the_next_conduction_band_eV": 0.0, "hole_mass_mₑ": 5.9, "hole_masses_by_direction_mₑ": {"in the ab plane": 8.2, "along c": 3.8}, "hole_density_of_states_mass_mₑ": 9.6, "effective_density_of_valence_states_at_300_K_per_cm3": 7.5e+20, "valence_top_at": "Γ", "distance_to_the_next_valence_band_eV": 0.0}, "ground_state": {"method": "r²SCAN+rVV10", "program": "dft", "energy_above_hull_meV_per_atom": 5, "magnetic_order": "none"}, "notes_on_the_results": {"notes": ["Two bands meet at the valence top, to within 5 meV.", "HSE06 puts the conduction bottom at Γ, so the electrons' masses may differ from these."]}, "run_times": {"this_property": ["r²SCAN+rVV10 single point with band energies, 6 runs (12 atoms, 24 k-points): from 6 s (bands at 38 k-points) to 32 s (bands at 320 k-points) on 16 vCPUs, summing to 72 s.", "r²SCAN+rVV10 single point with band energies (12 atoms, 24 k-points, bands at 1 k-point): 13 s on 4 vCPUs (Intel Xeon).", "BoltzTraP2, band interpolation and Boltzmann transport (12 atoms, 10 bands, 564 irreducible k-points): 30 s on 4 vCPUs (AMD EPYC).", "Together these used 22 vCPU-minutes."]}}